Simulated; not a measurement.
{"formula": "RbAg4Cu3F12", "space_group": "Im-3", "property": "magnetic ground state among collinear orders", "method": {"name": "r²SCAN", "program": "dft", "known_error": "On oxides and halides that come out as metals without a U in our tests, it told rightly whether a magnet has a net moment or is an antiferromagnet in 25 of 44, and gave moments to 32 of 38 that have no magnetic order. Its competing phases and elements may have used any of our builds. Put on one zero, their energies agreed within 0.13 meV per atom in nine of ten, but about one magnetic run in fifty ended in another state."}, "notes": ["The moments are spins alone, and a site's is that within a sphere whose radius is about 0.4 of its atom's shortest bond.", "Without a U, r²SCAN can turn an insulating oxide or halide with moments into a metal.", "r²SCAN can give a metal moments that are too large, or that the real one lacks, and can choose the wrong order."], "caution": "Some of these results are doubtful; see the notes after them.", "values": {"magnetic_order": "ferromagnetic", "kind_of_order_is_decided_in_this_method": true, "net_moment_μB_per_formula_unit": 4.0, "magnetisation_T": 0.16, "site_moments_μB": {"Ag": 0.18, "Cu": 0.74, "F": 0.09}, "spin_polarisation_at_fermi_level_percent": -97, "whole_band_gap_of_the_insulating_spin_eV": 2.28, "list_of_orders": [{"order": "parallel spins", "energy_meV_per_magnetic_atom": 0}, {"order": "spins opposed in 2/3 of the Cu–Cu pairs at 4.18 Å and 2/3 at 5.91 Å", "energy_meV_per_magnetic_atom": 13.0}, {"order": "spins opposed in 1/3 of the Cu–Cu pairs at 4.18 Å and half at 5.91 Å", "energy_meV_per_magnetic_atom": 13.8}, {"order": "spins opposed in all of the Cu–Cu pairs at 4.18 Å and none at 5.91 Å", "energy_meV_per_magnetic_atom": 16.0}]}, "structure": {"cell": {"a": 8.357}, "sites": [["Rb", "2a", 0, 0, 0], ["Ag", "8c", 0.25, 0.25, 0.25], ["Cu", "6b", 0, 0.5, 0.5], ["F", "24g", 0, 0.1566, 0.3373]], "relaxed_in": "r²SCAN", "starting_structure": "a calculated one from the Alexandria database"}, "ground_state": {"method": "r²SCAN", "program": "dft", "energy_above_hull_meV_per_atom": 44}, "notes_on_the_results": {"notes": ["By their coarse meshes of k-points, the list's energies can be several meV off.", "The polarisation is averaged over about 0.1 eV, and is negative since it favours the minority spin.", "This is the lowest state found from 11 collinear starts. The list's distances and energies, per Cu, are from rougher runs with fewer k-points, on the structure relaxed from parallel spins. With the full k-points, and relaxed only where that promised a gain, the best other state lies 6.7 meV per Cu higher. The list leaves out further states, from +17.1 up.", "The ground state's Fermi level lies about 0.2 eV below a gap of about 1.1 eV, with 1 hole between them for every 20 atoms. It is a half-metal, with its gap in the majority spin."]}}